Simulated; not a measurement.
{"what": "The least recoil energy that knocks MoO₃ off a surface, as in sputtering and in the ion step of plasma atomic layer etching", "surface": "a monolayer of MoS₂, then modified (S replaced by 2 O: 8 in the cell, or 5.7 per nm²)", "kick": "It's given to the group MoO₃, led by its Mo, with ligands that it shared with its neighbours, along the outward normal. All its atoms get the same velocity, whereas a real collision usually hits one. Of a recoil of the Mo alone, only 67% would be the motion of the group as a whole, so its threshold could be quite different.", "series": "Other records change the material, its ending, the modifier, its coverage, the kicked atoms or the angle.", "method": "Born–Oppenheimer molecular dynamics in plane-wave PAW DFT, with r²SCAN in VASP, a cutoff of 400 eV and no dipole correction. It has Γ alone, Gaussian smearing of 0.08 eV, whose free energy it follows, and the PAW files Mo, O and S.", "search": "The kicked atoms are given one common velocity, and the rest start still, at 0 K. Velocity Verlet moves them on VASP's forces, with no thermostat and a time step that keeps each move under about 0.1 Å. As bonds stretch, the electrons are solved again from spin-polarised starts, and a lower state is taken. A trial near the threshold then goes back to about where that state became the lower. The energy that it still gains is added to the outward motion of the kicked atoms and their ligands. A trial ends once the leading atom has turned back, or has come clear, with whatever it carries, by 2.5 Å more than the covalent radii's sum and at least 4 Å, or by 0.8 Å less once it's over the whole slab and pulled by under 0.2 eV/Å. One that does neither in 1.6 ps or 700 steps, or that nears the slab's next image, counts as not leaving. One that is clear counts as leaving if it has energy to spare. That is its kinetic energy along the normal, less the binding that remains and the numerical drift of the total energy, of which a hot molecule, or one with atoms that weren't kicked, is charged only its rise's share. The binding comes from the slab and the fragment calculated apart, each neutral and as it stands. Kicks are tried until one that takes it off and one that doesn't lie within 6%. That assumes that a stronger kick never does less, which can fail where the atom runs into others or can take them with it. Where that seemed likely, a weaker kick was tried too.", "limits": "This is one site and one direction, and counts only the first flight. What leaves is taken to be neutral, and the electrons stay in their lowest state that was found. Their total spin is free to change, which a real flight may be too quick for, and would then cost more. There are no vibrations, which would spread the threshold, and no spin–orbit coupling, which would lower it for a heavy open-shell atom. It isn't the ion energy at which sputtering begins, since an ion passes on only part of its energy, and that has to be turned outwards.", "check_against_measurements": "Three thresholds in r²SCAN were checked against electron-beam damage. A threshold's largest part is the energy to free an atom, which was checked by 24 elements' cohesive energies, without zero-point or spin–orbit terms. In r²SCAN those are a mean of 0.36 eV (6%) off, and the differences between elements 0.51 eV (25%), of which 94% have the right sign. The three thresholds meet the marks that were set beforehand, and those differences miss theirs, of 20%. Neither check has a surface of this sort, so it's unchecked.", "slab": "Mo₁₆O₁₆S₂₄, over 140 Å². The sheet has the bulk crystal's lattice, and hangs free. The modified layer is the lowest, in r²SCAN+rVV10 in our DFT code, of those that learned potentials proposed after 33,005 trial structures. A plasma leaves a layer that is less ordered, and often thicker. Its lattice is r²SCAN+rVV10's, from our DFT code. Its free atoms were relaxed in r²SCAN in VASP, to a largest force of 0.03 eV/Å.", "threshold_in_r²SCAN": {"eV": 12.8, "between_eV": [12.83, 13.49], "found": "where the spare energy vanishes, by interpolation", "the_Mo_leaves_just_above_it_as": "MoO₆S"}, "the_kicked_atoms": {"about": "In r²SCAN, before the kick. Bonds are judged by distance, up to 1.25 times the covalent radii's sum, but none is counted between a compound's cations, and only one for an H on a non-metal. Bader's charges scatter by about 0.1 e between like atoms.", "kicked_mass_Da": 143.9, "depth_of_the_Mo_under_the_highest_atom_Å": 3.37, "bonds_to_the_rest_Å": {"Mo–S": [2.4, 2.45, 2.46], "O–Mo": [2.0, 2.03, 2.1, 2.11], "O–S": [1.51]}, "bonds_within_the_group_Å": {"Mo–O": [2.06, 2.07, 2.09]}, "in_the_way": "Going straight, a kicked Mo would pass 1.96 Å from S 24. They're 3.30 Å apart at rest, and their covalent radii sum to 2.59. That atom is carried off too.", "Bader_charges_e": {"the_kicked_Mo": 1.48, "the_whole_group": -1.58, "mean_of_the_atoms_that_hold_it": {"Mo": 1.32, "S": 0.57}}, "the_slab's_gap_on_these_k_points_eV": 1.0}, "frozen_removal_energy": {"about": "The energy to take the kicked atoms far away with every atom frozen, theirs and the slab's, as single points on the r²SCAN structure. The slab and the free atoms are each neutral, and each the lowest that a few starting spins led to. The other methods start from r²SCAN's electronic states, and only rVV10 has long-range dispersion. Nothing relaxes, so it's more than a desorption energy.", "eV": {"r²SCAN": 17.89, "r²SCAN+rVV10": 18.51, "PBEsol": 18.69, "RPBE": 15.19, "HSE06": 17.61}, "the_methods": "agree that it costs energy", "spread_eV": 3.49, "spread_%_of_r²SCAN's": 19.5, "moments_in_r²SCAN_μB": {"free MoO₃": 0, "the slab that is left": 0.0}}, "trials_in_r²SCAN": [{"kick_eV": 10.91, "outcome": "the Mo turned back", "after_fs": 273, "steps_calculated": 94, "highest_rise_of_the_group's_centre_Å": 2.58, "gained_by_changes_of_spin_state_eV": 0.01, "drift_of_the_total_energy_%_of_the_kick": 1.1}, {"kick_eV": 12.83, "outcome": "MoO₆S comes clear, but would fall back", "after_fs": 1229, "steps_calculated": 426, "highest_rise_of_the_group's_centre_Å": 8.29, "binding_that_remains_eV": 0.06, "spare_eV": -0.02, "gained_by_changes_of_spin_state_eV": 0.05, "drift_of_the_total_energy_%_of_the_kick": 4.6}, {"kick_eV": 13.49, "outcome": "MoO₆S leaves", "after_fs": 483, "steps_calculated": 173, "highest_rise_of_the_group's_centre_Å": 6.06, "kinetic_energy_along_the_normal_eV": 0.72, "binding_that_remains_eV": 0.07, "spare_eV": 0.58, "gained_by_changes_of_spin_state_eV": 0.02, "drift_of_the_total_energy_%_of_the_kick": 1.4}, {"kick_eV": 13.64, "outcome": "MoO₆S leaves", "after_fs": 460, "steps_calculated": 172, "highest_rise_of_the_group's_centre_Å": 6.27, "kinetic_energy_along_the_normal_eV": 0.96, "binding_that_remains_eV": 0.07, "spare_eV": 0.82, "gained_by_changes_of_spin_state_eV": 0.03, "drift_of_the_total_energy_%_of_the_kick": 1.4}, {"kick_eV": 20.03, "outcome": "MoO₄S leaves", "kicked_atoms_that_the_Mo_left_behind": ["O", "O"], "after_fs": 206, "steps_calculated": 106, "highest_rise_of_the_group's_centre_Å": 6.41, "kinetic_energy_along_the_normal_eV": 4.04, "binding_that_remains_eV": 0.12, "spare_eV": 3.81, "gained_by_changes_of_spin_state_eV": 0.1, "drift_of_the_total_energy_%_of_the_kick": 0.8}, {"kick_eV": 25.34, "outcome": "MoO and a separate SO₃ leave, counted as one", "kicked_atoms_that_the_Mo_left_behind": ["O", "O", "O"], "after_fs": 151, "steps_calculated": 85, "highest_rise_of_the_group's_centre_Å": 6.06, "kinetic_energy_along_the_normal_eV": 7.19, "binding_that_remains_eV": 0.62, "spare_eV": 6.44, "gained_by_changes_of_spin_state_eV": 0.01, "drift_of_the_total_energy_%_of_the_kick": 0.6}], "the_slowest_flight_that_left": {"about": "In r²SCAN, after the kick of 13.49 eV. The rise, the kinetic energy and the pull are along the normal, for the centre of mass of the kicked atoms with any ligands that hung on them, less any that have broken away. Their moment is that within the PAW spheres, which hold only part of it.", "columns": ["fs", "rise_Å", "kinetic_energy_eV", "the_cell's_potential_energy_eV", "pull_back_eV_per_Å", "moment_μB"], "rows": [[13.89, 0.54, 8.5, 3.85, 12.97, 0.0], [31.39, 1.02, 3.45, 5.29, 7.01, 0.91], [58.3, 1.54, 3.35, 5.95, -4.05, 1.83], [79.07, 2.01, 3.91, 7.29, 1.89, 1.66], [105.06, 2.54, 2.38, 9.02, 3.27, 1.0], [136.76, 3.01, 1.16, 8.73, 1.12, 0.58], [185.46, 3.52, 1.1, 9.45, -1.98, 0.01], [230.46, 4.03, 0.96, 9.85, -0.45, 0.12], [281.34, 4.52, 0.5, 9.61, -0.8, 0.23], [338.34, 5.01, 0.48, 9.95, -0.53, 0.11], [411.45, 5.51, 0.27, 9.99, -0.67, 0.25], [476.76, 6.01, 0.43, 9.79, 1.21, 0.1]], "hardest_pull_eV_per_Å": 12.97, "at_a_rise_of_Å": 0.54, "as_MoO₆S_comes_clear": {"angle_from_the_normal_deg": 4, "kinetic_energy_of_its_sideways_motion_eV": 0.0, "kinetic_energy_of_its_rotation_and_vibration_eV": 1.53, "kinetic_energy_of_the_slab_eV": 1.3, "largest_move_of_an_atom_of_the_slab_Å": 2.1}}, "tests_of_the_method": {"The frozen removal energy in r²SCAN on a shifted 2×2 mesh": {"eV": 17.8, "difference_eV": -0.09, "difference_%": -0.5}}, "structure": {"about": "In Å, with atoms counted from 0.", "cell": [[12.693, 0.0, 0.0], [-6.346, 10.992, 0.0], [0.0, 0.0, 19.1]], "symbols": ["S", "S", "S", "S", "S", "S", "S", "S", "S", "S", "S", "S", "S", "S", "S", "S", "Mo", "Mo", "Mo", "Mo", "Mo", "Mo", "Mo", "Mo", "S", "S", "S", "O", "O", "O", "O", "Mo", "Mo", "Mo", "Mo", "Mo", "Mo", "Mo", "Mo", "S", "S", "O", "S", "O", "O", "O", "S", "O", "S", "O", "O", "O", "O", "O", "O", "O"], "positions": [[1.559, 0.967, 1.941], [0.019, 3.637, 1.986], [-1.565, 6.365, 1.919], [-3.201, 9.148, 1.993], [4.755, 0.929, 1.816], [3.13, 3.718, 2.057], [1.683, 6.475, 2.303], [0.012, 9.076, 2.02], [7.958, 0.904, 1.862], [6.311, 3.68, 1.974], [4.72, 6.454, 1.998], [3.2, 9.103, 1.994], [11.192, 0.993, 2.238], [9.535, 3.615, 1.883], [7.922, 6.42, 1.99], [6.308, 9.202, 2.069], [0.17, 1.902, 3.729], [-1.63, 4.543, 3.478], [-3.137, 7.272, 3.523], [-4.744, 10.145, 3.556], [3.228, 1.784, 3.466], [1.469, 4.545, 3.66], [-0.132, 7.244, 3.643], [-1.577, 10.139, 3.479], [1.629, 6.449, 6.439], [-3.128, 9.189, 5.085], [3.178, 3.585, 5.12], [-0.079, 3.708, 4.652], [-0.286, 1.467, 5.713], [1.792, 0.926, 4.616], [0.857, 6.026, 5.071], [3.334, 7.407, 3.777], [1.606, 10.104, 3.494], [-0.019, 12.76, 3.428], [-1.573, 15.613, 3.576], [6.344, 7.304, 3.562], [4.651, 10.074, 3.631], [3.037, 12.841, 3.548], [1.639, 15.519, 3.497], [4.746, 12.08, 6.355], [6.328, 9.184, 5.139], [1.483, 11.924, 4.566], [7.981, 6.342, 5.098], [3.161, 14.638, 4.59], [3.142, 9.256, 4.659], [2.823, 7.087, 5.778], [-0.005, 9.237, 5.089], [4.894, 10.916, 7.152], [0.047, 14.557, 5.073], [0.805, 7.392, 7.106], [1.967, 5.245, 7.109], [4.784, 0.913, 4.545], [4.907, 6.399, 4.675], [4.022, 13.191, 6.853], [4.0, 11.625, 4.987], [-1.691, 6.318, 4.63]], "held_atoms": [], "kicked_atoms": [31, 44, 52, 45], "direction_of_the_kick": [0, 0, 1], "moves_of_over_0.2_Å_by_the_end_of_the_trial_at_13.49_eV": {"S 0": [0.02, -0.07, 0.74], "S 1": [-0.09, -0.13, 0.61], "S 2": [-0.09, -0.12, 0.57], "S 3": [0.06, -0.01, 0.72], "S 4": [0.08, 0.08, 0.85], "S 5": [0.08, -0.22, 0.69], "S 6": [-0.04, 0.0, 0.68], "S 7": [-0.15, 0.14, 0.48], "S 8": [0.03, 0.18, 0.64], "S 9": [0.04, 0.05, 0.8], "S 10": [-0.39, 0.22, 2.05], "S 11": [0.08, 0.01, 1.1], "S 12": [-0.04, 0.01, 0.71], "S 13": [-0.02, 0.04, 0.81], "S 14": [-0.05, 0.0, 0.76], "S 15": [0.09, 0.05, 0.81], "Mo 16": [-0.05, -0.02, 0.69], "Mo 17": [0.05, 0.04, 0.73], "Mo 18": [0.01, -0.08, 0.72], "Mo 19": [0.04, -0.01, 0.78], "Mo 20": [-0.01, -0.12, 0.81], "Mo 21": [0.04, -0.1, 0.45], "Mo 22": [-0.08, 0.09, 0.35], "Mo 23": [0.04, 0.01, 0.72], "S 24": [-0.55, -0.42, 4.65], "S 25": [0.08, -0.08, 0.7], "S 26": [-0.17, -0.04, 0.72], "O 27": [0.09, 0.11, 0.66], "O 28": [0.02, 0.13, 0.72], "O 29": [-0.05, -0.06, 0.74], "O 30": [1.89, -0.59, 5.48], "Mo 31": [-0.02, -0.16, 6.52], "Mo 32": [-0.1, 0.11, 0.44], "Mo 33": [0.06, 0.1, 0.81], "Mo 34": [-0.09, -0.13, 0.79], "Mo 35": [0.19, 0.18, 0.86], "Mo 36": [0.18, 0.14, 0.8], "Mo 37": [0.01, 0.0, 0.74], "Mo 38": [-0.05, 0.1, 0.84], "S 39": [0.07, 0.23, 0.8], "S 40": [0.09, 0.14, 0.86], "O 41": [0.0, -0.02, 0.71], "S 42": [0.08, 0.05, 0.82], "O 43": [0.01, 0.04, 0.75], "O 44": [1.08, -2.22, 4.14], "O 45": [-1.38, 0.52, 4.96], "S 46": [0.12, -0.14, 0.55], "O 47": [0.09, 0.35, 0.96], "S 48": [-0.06, 0.07, 0.8], "O 49": [-0.55, -2.0, 2.98], "O 50": [-0.79, 0.63, 5.37], "O 51": [0.07, -0.01, 0.78], "O 52": [-0.54, 1.95, 6.29], "O 53": [0.0, 0.24, 0.63], "O 54": [0.04, 0.01, 0.85], "O 55": [0.15, 0.05, 0.64]}}, "run_times": ["r²SCAN relaxation in VASP (56 atoms): 1,027 s on 16 vCPUs (AMD EPYC).", "single point in VASP (r²SCAN), 9 runs (48 to 56 atoms): 101 to 1,112 s each on 16 vCPUs (AMD EPYC, Intel Xeon).", "single points of a free atom or molecule in VASP, in several spin states (r²SCAN), 6 runs (4 to 8 atoms): 178 to 733 s each on 16 vCPUs (AMD EPYC, Intel Xeon).", "a leg of a r²SCAN trajectory in VASP, 38 runs (56 atoms): 1,058 to 9,320 s each on 16 vCPUs (AMD EPYC, Intel Xeon).", "single points in VASP (r²SCAN, r²SCAN+rVV10, PBEsol, RPBE), 2 runs (52 to 56 atoms): 144 to 497 s each on 16 vCPUs (AMD EPYC, Intel Xeon).", "single points of a free atom or molecule in VASP, in several spin states (r²SCAN, r²SCAN+rVV10, PBEsol, RPBE) (4 atoms): 936 s on 16 vCPUs (AMD EPYC).", "r²SCAN single point in VASP, with Bader's charges by critic2 (56 atoms): 128 s on 16 vCPUs (AMD EPYC).", "single points in VASP (r²SCAN, HSE06), 2 runs (52 to 56 atoms): 515 to 940 s each on 16 vCPUs (AMD EPYC, Intel Xeon).", "single points of a free atom or molecule in VASP, in several spin states (r²SCAN, HSE06) (4 atoms): 1,020 s on 16 vCPUs (AMD EPYC)."]}